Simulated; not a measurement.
{"formula": "Rb2KPaSe4", "space_group": "P2/m", "property": "Bader charges", "method": {"name": "r²SCAN+rVV10, with Bader's analysis of the density", "program": "our DFT code", "known_error": "In our tests on over 100 crystals, our DFT code's and VASP's mean charges of an element differed by 0.01 e in the median, and by about 0.3 e at most, in perchlorates, where our DFT code's match a calculation with all the electrons."}, "notes": ["Sites are numbered by element in the order of the structure's list, and are given only where an element's atoms differ by 0.05 e or more.", "A Bader charge is not an oxidation state: in a salt it's usually smaller, and in an alloy it also counts how the atoms share the space.", "Our own script averages the atoms' charges, and gives any maximum of the density on a bond between two like atoms of a non-metal or metalloid to those atoms.", "The values leave out spin–orbit coupling.", "The remaining notes are on the crystal's structure and ground state.", "Few compounds of Pa have been made, so a missing competing phase is likelier than usual.", "The gap in r²SCAN+rVV10 is typically 20 to 30% too narrow, by our tests.", "With spin–orbit coupling a gap in r²SCAN+rVV10 is usually too narrow, so it needn't be nearer the real one than the gap without."], "values": {"mean_charges_e": {"Rb": 0.8, "K": 0.79, "Pa": 2.18, "Se": -1.14}, "charges_of_unlike_sites_e": {"Rb1": 0.82, "Rb2": 0.77}, "mean_basin_volumes_Å3": {"Rb": 30.0, "K": 20.7, "Pa": 20.8, "Se": 41.1}}, "structure": {"cell": {"a": 7.877, "b": 4.364, "c": 8.149, "beta": 107.56}, "sites": [["Rb", "1a", 0, 0, 0], ["Rb", "1e", 0.5, 0.5, 0], ["K", "1f", 0, 0.5, 0.5], ["Pa", "1g", 0.5, 0, 0.5], ["Se", "2m", 0.286, 0, 0.7016], ["Se", "2n", 0.2985, 0.5, 0.3043]], "relaxed_in": "r²SCAN+rVV10", "starting_structure": "a calculated one from the Alexandria database"}, "ground_state": {"method": "r²SCAN+rVV10", "program": "our DFT code", "energy_above_hull_meV_per_atom": 27, "magnetic_order": "none"}, "run_times": {"this_property": ["Our DFT code, r²SCAN+rVV10 single point with Bader charges (8 atoms, 144 k-points): 57 s on 4 vCPUs (Intel Xeon)."]}}